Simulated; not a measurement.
{"formula": "CaZn2Ti8O19", "space_group": "P1", "property": "spin–orbit splittings at the band edges", "method": {"name": "r²SCAN with spin–orbit coupling", "program": "dft", "known_error": "In our tests on 11 semiconductors with no atom heavier than tellurium, r²SCAN's split-off energies were typically 5% under the measured ones (in Carrier and Wei, arXiv:cond-mat/0403409), while its gaps are usually too narrow, and its spin splittings have had only one test against measurement (Sakano et al., arXiv:1205.3005)."}, "notes": ["The bands, and so the gap, were made self-consistent with spin–orbit coupling, with no atom moved.", "Coordinates of k are in the reciprocal axes of the conventional cell.", "The remaining notes are on the crystal's structure and ground state.", "In a wide-gap oxide of Ti, V, Nb, Ta, Mo or W, the gap in r²SCAN is typically 0 to 15% below the measured edge of absorption, by our tests."], "values": {"r²SCAN_gap_without_the_coupling_eV": 3.05, "r²SCAN_gap_with_the_coupling_eV": 3.04, "valence_top_at": "zone-boundary point k = (0.5, 0, 0)", "conduction_bottom_at": "zone-boundary point k = (0.5, 0, 0.5)", "valence_spin_splitting_meV": 0, "valence_spin_splitting_coefficient_α_eV_Å": "under 0.05", "conduction_spin_splitting_meV": 0, "conduction_spin_splitting_coefficient_α_eV_Å": "under 0.05"}, "structure": {"cell": {"a": 9.198, "b": 9.218, "c": 9.22, "alpha": 68.43, "beta": 68.47, "gamma": 68.54}, "sites": [["Ca", "1a", 0.0214, 0.0212, 0.0043], ["Ca", "1a", 0.4948, 0.5029, 0.5041], ["Zn", "1a", 0.1279, 0.0126, 0.349], ["Zn", "1a", 0.3078, 0.3087, 0.3108], ["Zn", "1a", 0.688, 0.6895, 0.6941], ["Zn", "1a", 0.9843, 0.6532, 0.8707], ["Ti", "1a", 0.01, 0.3563, 0.1354], ["Ti", "1a", 0.0739, 0.6456, 0.4805], ["Ti", "1a", 0.1495, 0.3123, 0.715], ["Ti", "1a", 0.2712, 0.8506, 0.7001], ["Ti", "1a", 0.2958, 0.7227, 0.1546], ["Ti", "1a", 0.3441, 0.1343, 0.0215], ["Ti", "1a", 0.35, 0.5282, 0.927], ["Ti", "1a", 0.4698, 0.0751, 0.6487], ["Ti", "1a", 0.5141, 0.9208, 0.3674], ["Ti", "1a", 0.6383, 0.4721, 0.0826], ["Ti", "1a", 0.6522, 0.8651, 0.9869], ["Ti", "1a", 0.6971, 0.2791, 0.8544], ["Ti", "1a", 0.717, 0.1509, 0.3103], ["Ti", "1a", 0.8433, 0.711, 0.2836], ["Ti", "1a", 0.8732, 0.9822, 0.6533], ["Ti", "1a", 0.9157, 0.3588, 0.5295], ["O", "1a", 0.053, 0.8638, 0.7607], ["O", "1a", 0.0653, 0.7164, 0.2428], ["O", "1a", 0.0824, 0.5347, 0.6975], ["O", "1a", 0.1338, 0.385, 0.4883], ["O", "1a", 0.1429, 0.5052, 0.0011], ["O", "1a", 0.1525, 0.2361, 0.9424], ["O", "1a", 0.2141, 0.2167, 0.2092], ["O", "1a", 0.2374, 0.9418, 0.1369], ["O", "1a", 0.2407, 0.0655, 0.722], ["O", "1a", 0.2811, 0.7565, 0.936], ["O", "1a", 0.2903, 0.6387, 0.3753], ["O", "1a", 0.3009, 0.9157, 0.4676], ["O", "1a", 0.3593, 0.6264, 0.7114], ["O", "1a", 0.3729, 0.2934, 0.6334], ["O", "1a", 0.3881, 0.4858, 0.14], ["O", "1a", 0.4566, 0.2978, 0.9243], ["O", "1a", 0.4813, 0.0139, 0.8636], ["O", "1a", 0.4825, 0.135, 0.3925], ["O", "1a", 0.5093, 0.9885, 0.1431], ["O", "1a", 0.5129, 0.864, 0.6138], ["O", "1a", 0.5407, 0.7004, 0.0807], ["O", "1a", 0.6094, 0.5124, 0.8677], ["O", "1a", 0.6228, 0.7073, 0.372], ["O", "1a", 0.6273, 0.3724, 0.3], ["O", "1a", 0.6974, 0.0805, 0.5434], ["O", "1a", 0.7004, 0.3711, 0.632], ["O", "1a", 0.7069, 0.2401, 0.0724], ["O", "1a", 0.7553, 0.0598, 0.8478], ["O", "1a", 0.7584, 0.932, 0.2915], ["O", "1a", 0.7721, 0.796, 0.7899], ["O", "1a", 0.8347, 0.7693, 0.0679], ["O", "1a", 0.8544, 0.4768, 0.0198], ["O", "1a", 0.861, 0.6111, 0.5167], ["O", "1a", 0.9174, 0.4585, 0.3034], ["O", "1a", 0.9294, 0.2824, 0.7657], ["O", "1a", 0.9348, 0.1595, 0.2285], ["O", "1a", 0.976, 0.1462, 0.5221], ["O", "1a", 0.9977, 0.8526, 0.5]], "relaxed_in": "r²SCAN", "starting_structure": "a calculated one from the Materials Project"}, "ground_state": {"method": "r²SCAN", "program": "dft", "energy_above_hull_meV_per_atom": 12, "magnetic_order": "none"}, "notes_on_the_results": {"notes": ["Without the coupling, neither edge is a threefold level that lies clear of the other bands, so no split-off energy is given.", "Spins at the valence edge: the band's two branches lie within 1 meV of each other. Near the zone-boundary point k = (0.5, 0, 0) they have no splitting that is linear in k, or one with a coefficient under 0.05 eV Å. The fit gives about 0.010, which is too small to be resolved here.", "Spins at the conduction edge: the band's two branches lie within 1 meV of each other. Near the zone-boundary point k = (0.5, 0, 0.5) they have no splitting that is linear in k, or one with a coefficient under 0.05 eV Å. The fit gives about 0.008, which is too small to be resolved here."]}, "run_times": {"this_property": ["r²SCAN+SOC single point with band energies (60 atoms, 3×3×3 k-mesh, with a search for the band edges over many further k-points): 15 min on 16 vCPUs (Intel Xeon)."]}}